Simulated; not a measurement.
{"formula": "Rb6SiF12", "space_group": "R-3", "property": "band gap", "method": {"name": "HSE06, without phonons or spin–orbit coupling", "program": "dft", "known_error": "In our tests HSE06 and r²SCAN disagreed on which magnets are half-metals, as on Co₂MnSi and Co₂FeSi, and we have no test of one spin's gap against measurement."}, "notes": ["HSE06 exaggerates a metal's splitting of the spins, and can make a half-metal of one that really has no such gap, or no moments.", "The calculation keeps the crystal's symmetry, so it could miss a gap that needs orbitals or charges to order, or atoms to pair.", "The remaining notes are on the crystal's structure and ground state.", "r²SCAN can give a metal moments that are too large, or that the real one lacks, and can choose the wrong order."], "caution": "The crystal's structure or ground state is in some doubt; see the notes after the results.", "values": {"band_gap_eV": 0.0, "gap_of_one_spin_eV": 8.64, "sizes_of_the_largest_moments_within_atomic_spheres_μB": {"F": 0.34}}, "structure": {"cell": {"a": 11.248, "c": 10.746}, "sites": [["Rb", "18f", 0.0691, 0.4862, 0.3294], ["Si", "3a", 0, 0, 0], ["F", "18f", 0.0335, 0.1375, 0.9092], ["F", "18f", 0.0717, 0.4896, 0.0724]], "relaxed_in": "r²SCAN", "starting_structure": "a calculated one from the Alexandria database"}, "ground_state": {"method": "r²SCAN", "program": "dft", "energy_above_hull_meV_per_atom": 89, "band_gap_eV": 0.0, "magnetic_order": "ferromagnetic", "kind_of_order_is_decided_in_this_method": false}, "notes_on_the_results": {"notes": ["It is a half-metal in HSE06: the majority spin has a gap of 8.64 eV, with the Fermi level about 2.8 eV above the gap's lower edge.", "In r²SCAN it is a half-metal too.", "The remaining notes are on the crystal's structure and ground state.", "The magnetic order is undecided, since the lowest states are too close to rank with confidence.", "The ground state's Fermi level lies less than 0.1 eV above a gap of about 1.1 eV, with 1 electron between them for every 19 atoms, and less than 0.1 eV below a gap of about 5.7 eV, with 2 holes between them for every 19 atoms. The crystal's carriers and moments are those of holes in its anions' p bands. A functional without exact exchange spreads such holes too far, and so can a hybrid on the same symmetric structure. A real crystal would probably trap them, on single anions or in bonds between two, and not be a magnetic metal."]}, "run_times": {"this_property": ["HSE06 single point with band energies (19 atoms, 54 k-points, bands at 4 k-points, spin-polarised): 2.3 min on 16 vCPUs (Intel Xeon)."]}}